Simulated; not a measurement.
{"material": "Bi(0001) on VB(111) (CrB structure)", "family": "metal films on borides", "design": {"metal": "Bi(0001)", "substrate": "VB(111)"}, "interface": "Bi(0001) on VB(111) (CrB structure)", "metal_structure": "α-arsenic", "model": "A clean film on a clean face, at 0 K. It is strained to a common cell with at least six of its atoms to a layer, and never to a smaller one or a multiple of that, even where the two lattices match, so it usually meets the face at many different sites. The work of adhesion is the work to part them, or twice the metal's surface energy if that is less. The contact angle follows from it by the Young–Dupré equation.", "method": "r²SCAN+rVV10 with PAW at 450 eV, in the DFT code. The learned potential PET-MAD searched for the face's reconstruction and the film's placing, and DFT relaxed the lowest that it found, with the ceramic's lower half held and the film's outer layers rigid. There is no dipole correction. Each material's crystal and surface energy, and an insulator's band edges, were calculated once beforehand, and aren't among this design's timed runs.", "check_against_measurements": {"summary": "The work of adhesion was compared with published wetting, mostly read at second hand (Samsonov 1973, Passerone 2006 and 2007, and others). Nearly all is of liquid drops, whose works were divided by 0.78, the median ratio of the liquids' measured tensions to the calculated surface energies. On 18 pairs, changes were 1.21 J/m² off, against 1.36 for predicting none. All 18 were calculated to wet fully, though 13 were measured at over 90°, perhaps on oxidised faces. Each value is then twice the metal's surface energy, whatever the substrate. With one disputed pair, Cu on TiB₂, the method is no better than predicting no change. The height is unchecked. Those pairs are all on TiB₂, ZrB₂ and HfB₂, so the other borides are unchecked, as are films of Sb, Bi and compounds.", "properties": {"work of adhesion": {"bar": "missed, with an error in a change of 1.21 J/m² where at most 0.45 was allowed, and 55% of signs right where 80% were needed", "least_change_taken_as_resolved": "1.3 J/m²"}}}, "warnings": ["There is no spin–orbit coupling, which weakens the bonds of metallic bismuth, and lowers the conduction edge of a compound of lead or bismuth."], "caution": "Some of these results are doubtful; see the notes after them.", "work_of_adhesion_J_per_m2": 0.62, "work_to_part_J_per_m2": 1.27, "work_to_part_before_sides_relax_J_per_m2": 1.64, "work_to_part_by_PET_MAD_J_per_m2": 0.96, "given_back_as_sides_relax_J_per_m2": {"film": 0.32, "ceramic": 0.05}, "contact_angle_degrees": 0, "metal_surface_energy_J_per_m2": 0.31, "ceramic_surface_energy_mean_of_both_faces_J_per_m2": 3.82, "first_layer_above_highest_ceramic_atom_angstrom": 2.11, "first_layer_to_nearest_ceramic_atom": {"Bi–B": {"least_angstrom": 2.62, "mean_angstrom": 2.77, "film_atoms": 7, "film_atoms_near_the_least": 6, "near_means_within_angstrom": 0.35}, "Bi–V": {"least_angstrom": 2.71, "mean_angstrom": 2.78, "film_atoms": 7, "film_atoms_near_the_least": 7, "near_means_within_angstrom": 0.35}}, "in_the_top_angstrom_of_a_cell_of_the_bare_face": "2 B and 2 V", "area_angstrom2": 122.4, "film_principal_strains": [0.0488, -0.0583], "angle_as_laid_between_film_shortest_in_plane_bond_and_face_shortest_repeat_degrees": 14.6, "k_mesh": [6, 1, 1], "crystals": ["VB is indexed in Cmcm, with a = 3.025 Å, b = 7.993 Å, c = 2.954 Å, as DFT relaxed it. It started from the Crystallography Open Database's entry 2107291, which PET-MAD relaxed first.", "Bi is indexed in R-3m, with a = 4.521 Å, c = 12.034 Å, as DFT relaxed it. It started from the Crystallography Open Database's entry 9009658, which PET-MAD relaxed first."], "structure_relaxed_by_PET_MAD": {"cell_angstrom": [[-4.273, 0.0, 0.0], [1.052, -28.634, 0.0], [0.0, 0.0, 31.905]], "elements": ["B", "B", "B", "B", "B", "B", "B", "V", "V", "V", "V", "V", "V", "V", "V", "V", "V", "V", "V", "V", "V", "B", "B", "B", "B", "B", "B", "B", "B", "B", "B", "B", "B", "B", "B", "V", "V", "V", "V", "V", "V", "V", "V", "V", "V", "V", "V", "V", "V", "B", "B", "B", "B", "B", "B", "B", "B", "B", "B", "B", "B", "B", "B", "V", "V", "V", "V", "V", "V", "V", "V", "V", "V", "V", "V", "V", "V", "B", "B", "B", "B", "B", "B", "B", "B", "B", "B", "B", "B", "B", "B", "V", "V", "V", "V", "V", "V", "V", "V", "V", "V", "V", "V", "V", "V", "B", "B", "B", "B", "B", "B", "B", "B", "B", "B", "B", "B", "B", "B", "V", "V", "V", "V", "V", "V", "V", "V", "V", "V", "V", "V", "V", "V", "B", "B", "B", "B", "B", "B", "B", "Bi", "Bi", "Bi", "Bi", "Bi", "Bi", "Bi", "Bi", "Bi", "Bi", "Bi", "Bi", "Bi", "Bi", "Bi", "Bi", "Bi", "Bi", "Bi", "Bi", "Bi", "Bi", "Bi", "Bi", "Bi", "Bi", "Bi", "Bi", "Bi", "Bi", "Bi", "Bi", "Bi", "Bi", "Bi", "Bi", "Bi", "Bi", "Bi", "Bi", "Bi", "Bi"], "positions_angstrom": [[-1.049, -20.924, 5.5], [0.021, -16.834, 5.5], [-3.181, -12.743, 5.5], [-2.111, -8.653, 5.5], [-1.04, -4.562, 5.5], [-4.243, -0.472, 5.5], [-2.12, -25.015, 5.5], [-2.174, -22.857, 5.672], [-1.104, -18.766, 5.672], [-0.033, -14.676, 5.672], [-3.236, -10.585, 5.672], [-2.165, -6.495, 5.672], [-1.094, -2.404, 5.672], [-3.245, -26.948, 5.672], [0.031, -24.482, 6.098], [-3.172, -20.391, 6.098], [-2.101, -16.3, 6.098], [-1.031, -12.21, 6.098], [0.04, -8.119, 6.098], [-3.163, -4.029, 6.098], [-1.04, -28.572, 6.098], [-0.081, -22.267, 6.079], [-3.284, -18.176, 6.079], [-2.213, -14.086, 6.079], [-1.143, -9.995, 6.079], [-0.072, -5.905, 6.079], [-3.275, -1.814, 6.079], [-1.152, -26.358, 6.079], [-1.002, -23.083, 7.49], [0.069, -18.992, 7.49], [-3.134, -14.902, 7.49], [-2.063, -10.811, 7.49], [-0.992, -6.721, 7.49], [0.078, -2.63, 7.49], [-2.072, -27.174, 7.49], [-1.112, -20.876, 7.68], [-0.042, -16.786, 7.68], [-3.244, -12.695, 7.68], [-2.174, -8.605, 7.68], [-1.103, -4.514, 7.68], [-0.032, -0.424, 7.68], [-2.183, -24.967, 7.68], [-3.18, -22.521, 8.067], [-2.11, -18.43, 8.067], [-1.039, -14.34, 8.067], [0.032, -10.249, 8.067], [-3.171, -6.159, 8.067], [-2.1, -2.068, 8.067], [0.022, -26.612, 8.067], [-0.076, -24.397, 8.267], [-3.279, -20.306, 8.267], [-2.208, -16.216, 8.267], [-1.138, -12.125, 8.267], [-0.067, -8.035, 8.267], [-3.27, -3.944, 8.267], [-1.147, -28.487, 8.267], [0.056, -21.129, 9.541], [-3.146, -17.038, 9.541], [-2.076, -12.948, 9.541], [-1.005, -8.857, 9.541], [0.066, -4.767, 9.541], [-3.137, -0.676, 9.541], [-1.014, -25.219, 9.541], [-1.114, -23.008, 9.714], [-0.043, -18.917, 9.714], [-3.246, -14.827, 9.714], [-2.175, -10.736, 9.714], [-1.104, -6.646, 9.714], [-0.034, -2.555, 9.714], [-2.184, -27.098, 9.714], [-2.107, -20.56, 10.131], [-1.037, -16.47, 10.132], [0.034, -12.379, 10.132], [-3.169, -8.288, 10.132], [-2.099, -4.198, 10.133], [-1.028, -0.108, 10.133], [-3.179, -24.651, 10.132], [-3.279, -22.442, 10.297], [-2.206, -18.351, 10.299], [-1.136, -14.261, 10.296], [-0.067, -10.17, 10.298], [-3.269, -6.079, 10.3], [-2.199, -1.989, 10.297], [-0.078, -26.532, 10.298], [0.062, -23.264, 11.595], [-3.138, -19.174, 11.591], [-2.067, -15.084, 11.585], [-0.999, -10.991, 11.596], [0.072, -6.902, 11.593], [-3.132, -2.813, 11.587], [-1.012, -27.354, 11.594], [-0.031, -21.053, 11.788], [-3.232, -16.963, 11.782], [-2.163, -12.87, 11.781], [-1.094, -8.781, 11.788], [-0.023, -4.692, 11.784], [-3.23, -0.599, 11.781], [-1.107, -25.143, 11.786], [-2.101, -22.697, 12.159], [-1.026, -18.603, 12.172], [0.044, -14.521, 12.162], [-3.162, -10.426, 12.162], [-2.09, -6.331, 12.172], [-1.021, -2.25, 12.166], [-3.177, -26.789, 12.162], [-2.2, -20.488, 12.365], [-1.131, -16.4, 12.368], [-0.062, -12.306, 12.366], [-3.264, -8.217, 12.368], [-2.196, -4.13, 12.372], [-1.129, -0.036, 12.367], [-3.278, -24.579, 12.367], [-3.11, -21.318, 13.708], [-2.056, -17.218, 13.712], [-0.979, -13.126, 13.712], [0.095, -9.047, 13.712], [-3.123, -4.947, 13.718], [-2.048, -0.852, 13.717], [0.075, -25.404, 13.719], [-0.038, -23.183, 13.777], [-3.24, -19.099, 13.762], [-2.167, -14.998, 13.744], [-1.104, -10.914, 13.78], [-0.034, -6.827, 13.766], [-3.234, -2.728, 13.745], [-1.122, -27.276, 13.772], [-1.031, -20.73, 14.222], [0.018, -16.64, 14.266], [-3.175, -12.552, 14.218], [-2.098, -8.46, 14.225], [-1.051, -4.37, 14.274], [-4.248, -0.278, 14.221], [-2.119, -24.823, 14.214], [-2.176, -22.637, 14.313], [-1.086, -18.534, 14.335], [-0.059, -14.451, 14.308], [-3.253, -10.367, 14.316], [-2.165, -6.27, 14.333], [-1.126, -2.18, 14.31], [-3.279, -26.728, 14.315], [-1.734, -43.569, 16.412], [-4.737, -39.718, 16.528], [-3.144, -35.734, 16.505], [-2.799, -31.258, 16.413], [-1.662, -27.346, 16.501], [-4.584, -23.404, 16.512], [-6.129, -48.006, 16.492], [-3.786, -45.622, 17.238], [-2.589, -41.198, 18.179], [-5.284, -37.194, 18.16], [-0.564, -33.273, 17.299], [-3.768, -28.884, 18.096], [-2.416, -24.87, 18.15], [-4.002, -49.502, 18.114], [-2.934, -47.235, 20.781], [-4.916, -43.144, 20.781], [-2.624, -39.054, 20.781], [-4.606, -34.963, 20.781], [-2.314, -30.873, 20.781], [-4.296, -26.782, 20.781], [-2.004, -22.692, 20.781], [-2.83, -44.508, 22.394], [-4.812, -40.417, 22.394], [-2.521, -36.327, 22.394], [-4.502, -32.236, 22.394], [-2.211, -28.146, 22.394], [-4.192, -24.055, 22.394], [-5.122, -48.598, 22.394], [-5.019, -45.871, 24.792], [-2.727, -41.781, 24.792], [-4.709, -37.69, 24.792], [-2.417, -33.6, 24.792], [-4.399, -29.509, 24.792], [-2.107, -25.419, 24.792], [-3.037, -49.962, 24.792], [-2.934, -47.235, 26.405], [-4.916, -43.144, 26.405], [-2.624, -39.054, 26.405], [-4.606, -34.963, 26.405], [-2.314, -30.873, 26.405], [-4.296, -26.782, 26.405], [-2.004, -22.692, 26.405]]}, "structure_relaxed_by_DFT": {"cell_angstrom": [[-4.273, 0.0, 0.0], [1.052, -28.634, 0.0], [0.0, 0.0, 31.905]], "elements": ["B", "B", "B", "B", "B", "B", "B", "V", "V", "V", "V", "V", "V", "V", "V", "V", "V", "V", "V", "V", "V", "B", "B", "B", "B", "B", "B", "B", "B", "B", "B", "B", "B", "B", "B", "V", "V", "V", "V", "V", "V", "V", "V", "V", "V", "V", "V", "V", "V", "B", "B", "B", "B", "B", "B", "B", "B", "B", "B", "B", "B", "B", "B", "V", "V", "V", "V", "V", "V", "V", "V", "V", "V", "V", "V", "V", "V", "B", "B", "B", "B", "B", "B", "B", "B", "B", "B", "B", "B", "B", "B", "V", "V", "V", "V", "V", "V", "V", "V", "V", "V", "V", "V", "V", "V", "B", "B", "B", "B", "B", "B", "B", "B", "B", "B", "B", "B", "B", "B", "V", "V", "V", "V", "V", "V", "V", "V", "V", "V", "V", "V", "V", "V", "B", "B", "B", "B", "B", "B", "B", "Bi", "Bi", "Bi", "Bi", "Bi", "Bi", "Bi", "Bi", "Bi", "Bi", "Bi", "Bi", "Bi", "Bi", "Bi", "Bi", "Bi", "Bi", "Bi", "Bi", "Bi", "Bi", "Bi", "Bi", "Bi", "Bi", "Bi", "Bi", "Bi", "Bi", "Bi", "Bi", "Bi", "Bi", "Bi", "Bi", "Bi", "Bi", "Bi", "Bi", "Bi", "Bi"], "positions_angstrom": [[-1.049, -20.924, 5.5], [0.021, -16.834, 5.5], [-3.181, -12.743, 5.5], [-2.111, -8.653, 5.5], [-1.04, -4.562, 5.5], [-4.243, -0.472, 5.5], [-2.12, -25.015, 5.5], [-2.174, -22.857, 5.672], [-1.104, -18.766, 5.672], [-0.033, -14.676, 5.672], [-3.236, -10.585, 5.672], [-2.165, -6.495, 5.672], [-1.094, -2.404, 5.672], [-3.245, -26.948, 5.672], [0.031, -24.482, 6.098], [-3.172, -20.391, 6.098], [-2.101, -16.3, 6.098], [-1.031, -12.21, 6.098], [0.04, -8.119, 6.098], [-3.163, -4.029, 6.098], [-1.04, -28.572, 6.098], [-0.081, -22.267, 6.079], [-3.284, -18.176, 6.079], [-2.213, -14.086, 6.079], [-1.143, -9.995, 6.079], [-0.072, -5.905, 6.079], [-3.275, -1.814, 6.079], [-1.152, -26.358, 6.079], [-1.002, -23.083, 7.49], [0.069, -18.992, 7.49], [-3.134, -14.902, 7.49], [-2.063, -10.811, 7.49], [-0.992, -6.721, 7.49], [0.078, -2.63, 7.49], [-2.072, -27.174, 7.49], [-1.112, -20.876, 7.68], [-0.042, -16.786, 7.68], [-3.244, -12.695, 7.68], [-2.174, -8.605, 7.68], [-1.103, -4.514, 7.68], [-0.032, -0.424, 7.68], [-2.183, -24.967, 7.68], [-3.18, -22.521, 8.067], [-2.11, -18.43, 8.067], [-1.039, -14.34, 8.067], [0.032, -10.249, 8.067], [-3.171, -6.159, 8.067], [-2.1, -2.068, 8.067], [0.022, -26.612, 8.067], [-0.076, -24.397, 8.267], [-3.279, -20.306, 8.267], [-2.208, -16.216, 8.267], [-1.138, -12.125, 8.267], [-0.067, -8.035, 8.267], [-3.27, -3.944, 8.267], [-1.147, -28.487, 8.267], [0.056, -21.129, 9.541], [-3.146, -17.038, 9.541], [-2.076, -12.948, 9.541], [-1.005, -8.857, 9.541], [0.066, -4.767, 9.541], [-3.137, -0.676, 9.541], [-1.014, -25.219, 9.541], [-1.114, -23.008, 9.714], [-0.043, -18.917, 9.714], [-3.246, -14.827, 9.714], [-2.175, -10.736, 9.714], [-1.104, -6.646, 9.714], [-0.034, -2.555, 9.714], [-2.184, -27.098, 9.714], [-2.106, -20.556, 10.128], [-1.033, -16.468, 10.123], [0.038, -12.372, 10.125], [-3.168, -8.284, 10.13], [-2.095, -4.197, 10.122], [-1.024, -0.101, 10.125], [-3.178, -24.647, 10.128], [-3.279, -22.439, 10.299], [-2.205, -18.346, 10.301], [-1.133, -14.258, 10.296], [-0.065, -10.166, 10.302], [-3.267, -6.075, 10.302], [-2.195, -1.987, 10.296], [-0.075, -26.528, 10.301], [0.061, -23.264, 11.582], [-3.139, -19.174, 11.583], [-2.058, -15.085, 11.57], [-0.997, -10.991, 11.582], [0.072, -6.904, 11.585], [-3.124, -2.815, 11.569], [-1.008, -27.354, 11.579], [-0.037, -21.052, 11.778], [-3.228, -16.96, 11.774], [-2.164, -12.868, 11.767], [-1.1, -8.779, 11.781], [-0.021, -4.69, 11.772], [-3.229, -0.599, 11.766], [-1.111, -25.141, 11.777], [-2.107, -22.693, 12.158], [-1.031, -18.598, 12.165], [0.047, -14.514, 12.149], [-3.166, -10.419, 12.163], [-2.095, -6.329, 12.167], [-1.019, -2.243, 12.152], [-3.179, -26.783, 12.163], [-2.207, -20.486, 12.357], [-1.124, -16.399, 12.365], [-0.059, -12.304, 12.353], [-3.269, -8.215, 12.364], [-2.191, -4.129, 12.362], [-1.126, -0.034, 12.351], [-3.281, -24.579, 12.361], [-3.14, -21.308, 13.722], [-2.067, -17.208, 13.733], [-0.982, -13.116, 13.707], [0.066, -9.038, 13.724], [-3.141, -4.938, 13.728], [-2.055, -0.842, 13.716], [0.057, -25.397, 13.723], [-0.044, -23.189, 13.763], [-3.244, -19.097, 13.749], [-2.153, -14.991, 13.722], [-1.1, -10.918, 13.764], [-0.037, -6.829, 13.754], [-3.222, -2.725, 13.718], [-1.114, -27.279, 13.754], [-1.048, -20.72, 14.226], [0.024, -16.621, 14.28], [-3.162, -12.553, 14.208], [-2.114, -8.449, 14.242], [-1.05, -4.349, 14.275], [-4.234, -0.281, 14.202], [-2.119, -24.816, 14.222], [-2.18, -22.624, 14.311], [-1.068, -18.512, 14.339], [-0.051, -14.441, 14.293], [-3.265, -10.362, 14.322], [-2.152, -6.238, 14.346], [-1.122, -2.169, 14.296], [-3.289, -26.727, 14.324], [-1.631, -43.596, 16.383], [-4.969, -39.891, 16.484], [-2.802, -35.734, 16.5], [-2.775, -31.254, 16.379], [-1.989, -27.485, 16.466], [-4.528, -23.525, 16.472], [-5.777, -47.971, 16.494], [-3.69, -45.625, 17.304], [-2.844, -41.366, 18.196], [-4.976, -37.286, 18.067], [-0.532, -33.342, 17.216], [-4.11, -29.042, 18.138], [-2.386, -24.927, 18.136], [-3.662, -49.557, 18.033], [-2.939, -47.183, 20.5], [-4.921, -43.092, 20.5], [-2.63, -39.002, 20.5], [-4.611, -34.911, 20.5], [-2.32, -30.82, 20.5], [-4.301, -26.73, 20.5], [-2.01, -22.639, 20.5], [-2.836, -44.456, 22.112], [-4.818, -40.365, 22.112], [-2.526, -36.274, 22.112], [-4.508, -32.184, 22.112], [-2.216, -28.093, 22.112], [-4.198, -24.003, 22.112], [-5.128, -48.546, 22.112], [-5.024, -45.819, 24.511], [-2.733, -41.728, 24.511], [-4.714, -37.638, 24.511], [-2.423, -33.547, 24.511], [-4.405, -29.457, 24.511], [-2.113, -25.366, 24.511], [-3.043, -49.91, 24.511], [-2.939, -47.183, 26.124], [-4.921, -43.092, 26.124], [-2.63, -39.002, 26.124], [-4.611, -34.911, 26.124], [-2.32, -30.82, 26.124], [-4.301, -26.73, 26.124], [-2.01, -22.639, 26.124]]}, "work_of_adhesion_is_capped": "The calculated work to part is larger than the metal's own work of cohesion, so the work of adhesion is the latter. The work to part is the interface's, and a margin of under about 0.1 J/m² doesn't settle which would break first.", "notes_on_the_results": {"warnings": ["The first layer's atoms have moved sideways against one another by 0.8 Å in rms, so that layer has turned or rearranged under the rest of the film, and the results are for that structure. In PET-MAD this placing takes 0.96 J/m² to part, against a median of 0.96 for all 16."]}, "run_times": ["search of a film's placings with PET-MAD (182 atoms): 241 s on 16 vCPUs (AMD EPYC).", "r²SCAN+rVV10 relaxation of a slab, 6 runs (42 to 182 atoms): 41 to 714 s each on 16 vCPUs (AMD EPYC, Intel Xeon)."]}